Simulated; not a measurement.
{"material": "amorphous Bi₁₀Te₉₀ oxide", "family": "optical oxide films and glasses", "design": {"base": "Te", "second": "Bi", "second_percent": 10, "third": null, "third_percent": 0, "fourth": null, "fourth_percent": 0}, "nominal_atomic_percent": {"Bi": 3.39, "O": 66.1, "Te": 30.51}, "method": "One cell of this glass, which learned potentials quenched from the melt and DFT then relaxed. One cell's values scatter about the glass's. Springs kept the hot anions from pairing. So fast a quench leaves more disorder than a real glass has, and the composition may really crystallise or unmix. VASP then calculated the cells in r²SCAN+rVV10 at one k-point, without spin. A cell counts as relaxed if no force is over 0.15 eV/Å. A learned potential proposes how the ions follow a strain or a field, and directions in which it slides are pinned. That can leave one cell's modulus a fifth too high. The moduli are Voigt's averages, an upper bound. Neighbours are counted within 1.32 times the cation's usual distance to its three nearest anions, and their means are over the cations. The mean bond length averages each kind of bond's median. The formation energy is from the elements' crystals and molecules, whose runs had their own cutoff and k-meshes, with no correction. The electrons' responses are plain r²SCAN's. The spectrum is of independent electrons on a finer mesh, with the empty bands raised by HSE06's shift. Tauc's line is fitted where α is 30,000 to 200,000 per cm, and no gap is given where it ends well below the cells' lowest transitions. The index is at 633 nm, from ε∞ in a finite field, with that spectrum's dispersion.", "check_against_measurements": {"summary": "Against measurements on dense films and bulk glasses of oxides and oxynitrides, this method's mean error, and its root-mean-square error in a change, were: density 1% low and 5% (45 cases); Young's modulus 18% low and 21% (29 cases); index 1% high and 3% (34 cases); dielectric constant κ 3% low and 37% (76 cases); Tauc gap 13% low and 23% (31 cases, and 1 with no value). Over amorphous materials of all sorts, they were 1% high and 2% for 50 bond lengths, and 1% high and 13% for 53 coordination numbers. No formation energy or thermal conductivity was compared.", "properties": {"density": {"bar": "met", "least_change_taken_as_resolved": "12%"}, "Young's modulus": {"bar": "missed, with an error in a change of 21% (23% among films), against a bar of 11% and 64% for predicting no change", "least_change_taken_as_resolved": "26%"}, "refractive index": {"bar": "missed, with an error in a change of 4.1% among films, against a bar of 3.5% and 19% for predicting no change", "least_change_taken_as_resolved": "7%"}, "dielectric constant κ": {"bar": "missed, with an error in a change of 37% (45% among films), against a bar of 15% and 90% for predicting no change", "least_change_taken_as_resolved": "57%"}, "Tauc gap": {"bar": "missed, with an error in a change of 23%, against a bar of 9% and 39% for predicting no change", "least_change_taken_as_resolved": "26%"}, "mean bond length": {"bar": "missed, with an error in a change of 2.7% among films, against a bar of 2% and 22% for predicting no change", "least_change_taken_as_resolved": "4%"}, "mean coordination number": {"bar": "missed, with an error in a change of 13% (15% among films), against a bar of 10% and 69% for predicting no change", "least_change_taken_as_resolved": "17%"}}}, "atoms_in_the_cell": {"Bi": 4, "O": 68, "Te": 31}, "density_g_per_cm3": 5.877, "youngs_modulus_gpa": 42.553, "mean_coordination": 4.286, "mean_bond_length_angstrom": 2.029, "formation_energy_ev_per_atom": -1.11, "bulk_modulus_gpa": 30.211, "shear_modulus_gpa": 16.816, "failures": [], "structure_from_the_learned_potential": {"cubic_cell_side_angstrom": 11.712, "positions_angstrom": {"Bi": [[2.826, 5.148, 2.283], [6.513, 2.935, 7.704], [5.203, 1.902, 4.162], [9.286, 3.38, 5.018]], "O": [[7.044, 5.326, 10.872], [7.475, 10.919, 10.789], [2.467, 4.796, 8.834], [5.301, 10.35, 0.817], [5.067, 6.882, 3.381], [10.294, 0.914, 11.69], [10.902, 3.332, 6.5], [11.25, 1.987, 3.954], [5.352, 4.97, 8.209], [8.463, 4.486, 1.66], [3.868, 3.154, 2.414], [4.669, 9.309, 6.849], [4.323, 2.935, 10.083], [5.41, 3.824, 5.815], [9.088, 9.451, 5.643], [10.521, 3.507, 0.133], [1.538, 1.218, 5.589], [8.948, 1.263, 5.288], [3.261, 0.518, 9.274], [5.613, 3.57, 0.467], [10.093, 11.238, 7.35], [7.535, 10.028, 8.132], [5.668, 1.009, 11.291], [5.279, 9.657, 9.566], [3.574, 7.655, 8.781], [10.747, 7.581, 0.315], [1.783, 10.05, 5.729], [7.117, 3.044, 3.56], [9.86, 0.073, 2.367], [4.981, 6.627, 6.191], [1.957, 6.542, 5.154], [6.213, 1.241, 6.312], [3.687, 2.642, 7.412], [8.954, 6.877, 9.807], [0.481, 5.319, 10.806], [3.619, 8.525, 1.411], [8.087, 1.074, 8.628], [9.161, 4.065, 9.216], [2.698, 11.108, 0.43], [1.213, 10.0, 8.477], [0.908, 11.549, 3.283], [0.867, 7.086, 8.712], [8.14, 7.164, 0.878], [0.746, 1.622, 1.172], [1.249, 9.026, 11.093], [0.972, 4.157, 1.749], [5.171, 9.42, 3.23], [5.265, 1.092, 1.996], [3.09, 4.57, 0.123], [10.899, 1.93, 8.757], [1.229, 6.948, 2.373], [11.295, 5.54, 4.525], [3.832, 11.688, 4.619], [10.945, 9.496, 3.022], [8.357, 7.544, 7.183], [7.993, 8.612, 3.138], [4.862, 6.224, 0.891], [10.137, 7.082, 2.775], [10.438, 10.176, 11.173], [0.898, 0.039, 10.452], [11.35, 8.534, 6.691], [7.96, 1.871, 0.584], [10.144, 5.671, 7.512], [8.083, 3.841, 6.672], [1.861, 3.839, 4.45], [7.69, 5.708, 4.129], [6.562, 8.409, 5.292], [6.723, 0.27, 3.899]], "Te": [[8.261, 7.63, 4.782], [2.807, 11.596, 6.166], [8.377, 5.86, 8.239], [8.802, 5.707, 11.51], [1.359, 1.795, 3.674], [7.531, 0.05, 5.566], [4.664, 8.151, 4.943], [5.481, 7.952, 1.787], [5.283, 8.2, 8.273], [9.818, 0.427, 9.054], [4.261, 2.166, 0.679], [4.958, 5.006, 11.055], [9.547, 9.245, 7.478], [2.446, 10.556, 10.171], [1.463, 8.564, 7.244], [10.815, 11.225, 3.899], [3.753, 10.413, 1.963], [0.103, 11.549, 0.54], [2.023, 6.218, 9.974], [9.427, 8.531, 1.686], [10.855, 3.93, 8.328], [1.013, 4.988, 5.693], [6.486, 11.215, 9.179], [4.175, 4.895, 6.763], [11.203, 8.6, 10.487], [6.81, 0.088, 0.801], [0.732, 3.497, 0.013], [2.823, 2.427, 9.058], [9.638, 2.156, 1.371], [0.15, 7.39, 3.774], [6.901, 4.711, 2.7]]}}, "structure_relaxed_by_dft": {"cubic_cell_side_angstrom": 11.843, "positions_angstrom": {"Bi": [[2.842, 5.143, 2.356], [6.707, 3.038, 7.721], [5.314, 1.869, 4.217], [9.417, 3.452, 4.976]], "O": [[7.033, 5.459, 11.081], [7.535, 11.095, 10.859], [2.49, 4.9, 8.941], [5.392, 10.549, 0.754], [5.139, 6.983, 3.439], [10.494, 0.963, 11.756], [11.074, 3.613, 6.477], [11.349, 2.011, 3.985], [5.392, 4.999, 8.276], [8.37, 4.6, 1.7], [3.929, 3.126, 2.493], [4.739, 9.325, 6.937], [4.314, 2.992, 10.275], [5.446, 3.834, 5.901], [9.14, 9.482, 5.762], [10.677, 3.554, 0.128], [1.521, 1.183, 5.667], [9.061, 1.346, 5.379], [3.328, 0.539, 9.388], [5.643, 3.636, 0.533], [10.162, 11.301, 7.409], [7.648, 10.111, 8.237], [5.772, 1.106, 11.434], [5.382, 9.749, 9.635], [3.592, 7.8, 8.923], [10.916, 7.815, 0.44], [1.84, 10.136, 5.799], [7.216, 3.097, 3.67], [9.998, 0.144, 2.3], [4.852, 6.648, 6.252], [1.927, 6.548, 4.985], [6.349, 1.292, 6.366], [3.771, 2.7, 7.585], [9.044, 6.89, 10.026], [0.514, 5.399, 10.93], [3.722, 8.643, 1.351], [8.153, 1.01, 8.61], [9.24, 4.009, 9.245], [2.756, 11.172, 0.366], [1.232, 10.101, 8.525], [0.854, 11.704, 3.342], [0.886, 7.21, 8.837], [8.27, 7.262, 0.923], [0.809, 1.624, 1.108], [1.247, 9.17, 11.153], [0.98, 4.169, 1.77], [5.216, 9.535, 3.164], [5.441, 1.138, 2.024], [3.122, 4.626, 0.203], [10.901, 1.922, 8.471], [1.215, 6.895, 2.289], [11.398, 5.662, 4.574], [3.84, 11.839, 4.686], [11.007, 9.662, 3.009], [8.474, 7.604, 7.36], [8.095, 8.647, 3.25], [4.881, 6.251, 1.008], [10.263, 7.201, 2.849], [10.587, 10.345, 11.219], [0.954, 0.043, 10.531], [11.462, 8.64, 6.758], [8.134, 1.888, 0.539], [10.297, 5.784, 7.77], [8.252, 3.962, 6.657], [1.731, 3.822, 4.562], [7.801, 5.757, 4.185], [6.641, 8.366, 5.399], [6.873, 0.26, 3.996]], "Te": [[8.371, 7.691, 4.871], [2.811, 11.699, 6.22], [8.514, 5.96, 8.428], [8.775, 5.72, 11.766], [1.329, 1.803, 3.787], [7.685, 0.109, 5.666], [4.749, 8.173, 5.095], [5.529, 8.022, 1.849], [5.307, 8.257, 8.411], [9.911, 0.451, 9.039], [4.365, 2.183, 0.756], [4.947, 5.07, 11.289], [9.65, 9.302, 7.581], [2.468, 10.658, 10.287], [1.428, 8.659, 7.334], [10.883, 11.368, 3.855], [3.882, 10.517, 1.916], [0.169, 11.732, 0.484], [2.034, 6.312, 10.071], [9.538, 8.623, 1.763], [10.938, 3.961, 8.395], [0.968, 5.075, 5.753], [6.578, 11.303, 9.228], [4.169, 4.808, 6.904], [11.296, 8.717, 10.664], [6.907, 0.13, 0.745], [0.745, 3.586, 0.014], [2.879, 2.414, 9.22], [9.808, 2.127, 1.324], [0.246, 7.403, 3.745], [6.887, 4.763, 2.859]]}}, "run_times": ["melt and quench on the learned potential PET-MAD-S 1.6 (with VASP's single points, to correct its pressure), 6 runs (98 to 103 atoms): 9,676 to 9,956 s each on 4 vCPUs (AMD EPYC).", "r²SCAN+rVV10 relaxation in VASP, 6 runs (98 to 103 atoms): 822 to 3,404 s each on 16 vCPUs (AMD EPYC).", "r²SCAN response to a field in VASP, 4 runs (98 to 100 atoms): 1,854 to 2,362 s each on 16 vCPUs (AMD EPYC).", "r²SCAN response to a field in VASP (again, by damped steps, as the Born charges had missed their sum rule) (100 atoms): 1,324 s on 16 vCPUs (Intel Xeon).", "r²SCAN+rVV10 force constants in VASP, 4 runs (98 to 100 atoms): 715 to 1,127 s each on 16 vCPUs (AMD EPYC).", "r²SCAN+rVV10 elastic constants in VASP, 6 runs (98 to 103 atoms): 1,045 to 1,799 s each on 16 vCPUs (AMD EPYC, Intel Xeon).", "HSE06 levels in VASP, 4 runs (98 to 100 atoms): 269 to 386 s each on 16 vCPUs (AMD EPYC).", "r²SCAN optical spectrum in VASP, 4 runs (98 to 100 atoms): 501 to 1,006 s each on 16 vCPUs (AMD EPYC)."]}